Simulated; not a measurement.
{"material": "amorphous Ti₅₆Ta₄₄ oxide", "nominal_atomic_percent": {"O": 68.94, "Ta": 13.66, "Ti": 17.39}, "how_its_cells_were_made": "The learned potential PET-MAD-S 1.6 cooled 6 melts of about 102 atoms (starting temperature 3900 to 4200 K) at 85 to 93 K/ps, with its pressure corrected to DFT's, to 45% of their starting temperature, and then to 300 K in a few ps. VASP, in r²SCAN+rVV10 without spin, then relaxed each glass's atoms and volume at 0 K. Springs kept the hot anions from pairing. So fast a quench leaves more disorder than a real glass has, and the composition may really crystallise or unmix.", "cell": "Number 6 of 6. One cell's values scatter about the glass's.", "atoms_in_the_cell": {"O": 71, "Ta": 14, "Ti": 18}, "structure": {"method": "A learned potential's quench, last relaxed in r²SCAN+rVV10 by our DFT code.", "cubic_cell_side_angstrom": 10.859, "positions_angstrom": {"O": [[5.69, 3.1, 0.17], [9.27, 9.63, 3.16], [9.18, 2.66, 1.17], [6.43, 9.12, 1.47], [7.36, 1.61, 4.4], [0.97, 8.93, 3.7], [1.0, 9.77, 1.4], [0.78, 4.04, 1.97], [3.59, 6.84, 8.44], [1.24, 7.39, 1.53], [1.93, 5.95, 10.29], [3.06, 1.92, 7.2], [8.04, 5.32, 4.3], [10.0, 7.79, 0.38], [8.2, 3.26, 6.25], [5.74, 2.4, 7.99], [7.83, 2.27, 9.78], [1.71, 5.45, 3.76], [8.37, 7.65, 2.08], [2.02, 2.42, 3.62], [10.05, 5.49, 10.24], [9.62, 0.27, 8.2], [3.99, 10.63, 8.35], [9.79, 0.86, 5.53], [4.68, 5.11, 3.15], [7.69, 4.69, 10.68], [2.04, 1.67, 0.87], [6.48, 7.68, 4.13], [2.63, 8.81, 6.75], [2.09, 8.69, 9.71], [10.25, 9.25, 6.07], [1.72, 0.28, 5.2], [6.11, 4.08, 5.3], [10.86, 7.42, 8.58], [0.07, 0.77, 3.06], [0.97, 2.79, 6.07], [9.41, 5.25, 1.85], [6.58, 5.9, 1.68], [10.29, 6.88, 3.59], [3.34, 4.3, 1.25], [4.95, 1.59, 5.12], [7.07, 4.83, 8.04], [6.81, 3.24, 2.58], [4.94, 8.78, 10.0], [9.64, 5.35, 7.18], [7.47, 7.36, 10.06], [1.47, 4.7, 8.07], [7.64, 9.57, 5.2], [5.57, 8.59, 7.48], [7.3, 0.63, 6.91], [5.85, 10.37, 3.51], [10.01, 2.87, 7.85], [6.1, 6.31, 6.21], [4.23, 4.51, 7.55], [10.24, 0.59, 10.81], [3.45, 6.5, 5.62], [3.36, 3.13, 9.68], [3.36, 8.4, 3.82], [8.42, 7.1, 6.13], [6.6, 0.9, 1.46], [3.46, 3.8, 5.03], [10.15, 3.83, 4.45], [4.44, 0.95, 10.55], [4.3, 2.2, 2.45], [3.83, 7.28, 1.35], [3.78, 9.94, 1.42], [8.07, 8.93, 7.69], [6.89, 10.39, 9.94], [0.0, 3.12, 9.99], [4.95, 5.36, 10.15], [0.74, 6.94, 5.89]], "Ta": [[2.61, 8.67, 2.16], [4.15, 1.63, 8.61], [7.77, 5.22, 6.26], [4.7, 5.71, 1.19], [6.58, 2.11, 6.09], [5.82, 1.34, 3.34], [3.5, 8.76, 8.44], [6.73, 8.8, 9.08], [9.58, 1.67, 9.43], [10.36, 8.23, 2.34], [3.09, 5.1, 9.0], [8.48, 6.42, 0.54], [2.79, 4.03, 3.2], [7.31, 9.04, 3.22]], "Ti": [[2.3, 7.8, 5.28], [0.59, 0.66, 1.34], [10.6, 4.56, 8.56], [3.71, 2.34, 0.67], [6.44, 4.12, 9.55], [10.05, 2.66, 5.88], [2.42, 2.01, 5.43], [8.84, 10.4, 6.69], [0.19, 10.54, 4.52], [6.82, 8.11, 6.04], [10.33, 3.98, 0.74], [7.31, 2.46, 0.87], [5.39, 10.16, 0.45], [0.82, 7.4, 10.24], [10.25, 7.47, 6.84], [6.62, 4.86, 3.36], [10.73, 5.1, 3.36], [4.53, 5.1, 5.91]]}}, "density": {"method": "The volume that VASP's r²SCAN+rVV10 gave after the learned potential's quench.", "known_error": "It was 4% from the measured density (root mean square) in 45 oxide glasses and dense films.", "g_per_cm3": 5.88}, "thermal_conductivity": {"method": "Calculated by the harmonic theory of Allen and Feldman, in r²SCAN+rVV10 without spin, by our plane-wave PAW DFT code. That relaxed the cell's atoms again at its volume, to 0.003 eV/Å, and found its force constants by perturbation theory, at 500 eV and Γ. They were interpolated to 4×4×4 wavevectors, with the long-ranged forces of the Born charges. A mode's diffusivity sums its couplings to the others by the heat flux, and we gave that sum's delta function a Gaussian's standard deviation of 1.1 meV, which is four spacings of the lower half of the modes. The modes have Bose–Einstein statistics, and the structure is frozen at every temperature. Anharmonicity, the long free paths of sound waves, any electrons' heat and a film's interfaces are left out.", "known_error": "It usually reads low, and it failed its check on films. For about 55 bulk oxide glasses at room temperature, it gave a median 0.8 of the measured value, and 0.65 to 1.1 for eight in ten. About a quarter of those were measured as diffusivities, which we multiplied by our own heat capacities. For 19 oxide and nitride films the median was 0.8 too, but that range was 0.5 to 1.6, and it predicted the changes between one laboratory's films no better than assuming none. In–Zn and In–Ga–Zn oxides read 0.45 to 0.75, and no oxide of Hf or Zr could be checked. Other temperatures are nearly unchecked, and the cold values can be much lower still, as Si₃N₄'s was at 100 K.", "cautions": ["Some of these results are doubtful; see the notes after them."], "at_300_k_w_per_m_k": 0.849, "along_x_y_and_z_at_300_k_w_per_m_k": [0.842, 0.801, 0.906], "by_temperature_w_per_m_k": {"100 K": 0.402, "150 K": 0.567, "200 K": 0.69, "250 K": 0.782, "300 K": 0.849, "400 K": 0.938, "500 K": 0.989, "600 K": 1.02}, "notes_on_the_results": {"cautions": ["In this cell, some interpolated modes away from Γ are imaginary, and are left out."]}}, "dielectric_response": {"method": "Perturbation theory in r²SCAN+rVV10 by our DFT code, on a shifted 2×2×2 mesh, with the ions' part from the harmonic modes at Γ. One soft mode can dominate that part in a cell.", "known_error": "These weren't themselves checked against measurements. In 356 oxide cells both constants were a median 2% above those of a method in VASP, whose static constant erred by about 25% against measured oxides. That one was 1.6 to 1.8 times too high for five of nine films with much La or Zr, and only 0.4 to 0.6 of the four highest measured constants, those of Nb₂O₅, SrTa₂O₆, LaLuO₃ and a bismuth borate.", "electronic_dielectric_constant": 4.97, "static_dielectric_constant": 24.9, "mean_born_charges_e": {"O": -2.58, "Ta": 6.28, "Ti": 5.28}}, "run_times": ["r²SCAN+rVV10 relaxation, perturbation theory with a field and Allen–Feldman sums in our DFT code (103 atoms): 689 s on 16 vCPUs (AMD EPYC)."]}